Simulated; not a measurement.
{"formula": "Ca5Au2Ge", "space_group": "I4/mcm", "property": "plasma frequency and Fermi velocity", "method": {"name": "r²SCAN", "program": "The DFT code and BoltzTraP2 26.3.1", "known_error": "In our tests on 28 metals, its plasma frequencies missed the measured ones by 13% in the median and were mostly too high, most of all in the magnets Fe and FeSn, at 1.7 and 2.6 times the measured."}, "notes": ["BoltzTraP2 interpolated the bands from 851 irreducible k-points. The sums over the Fermi surface are at 300 K, without spin–orbit coupling. The plasma frequency is Drude's, unscreened. All electrons are taken to have one mean free path λ, which isn't calculated. Correlations that make electrons heavier are left out."], "values": {"plasma_frequency_eV": 1.91, "rms_fermi_velocity_1e5_m_per_s": 3.26, "resistivity_times_mean_free_path_1e-16_ohm_m2": 47.8, "lowest_plasma_frequency_eV": 1.86, "highest_plasma_frequency_eV": 1.93, "resistivity_times_mean_free_path_along_best_axis_1e-16_ohm_m2": 46.6, "resistivity_times_mean_free_path_along_worst_axis_1e-16_ohm_m2": 50.4}, "structure": {"cell": {"a": 7.778, "c": 14.677}, "sites": [["Ca", "4c", 0, 0, 0], ["Ca", "16l", 0.1761, 0.6761, 0.1448], ["Au", "8h", 0.3752, 0.8752, 0], ["Ge", "4a", 0, 0, 0.25]], "relaxed_in": "r²SCAN", "starting_structure": "a calculated one from the Alexandria database"}, "ground_state": {"method": "r²SCAN", "program": "dft", "energy_above_hull_meV_per_atom": 41, "magnetic_order": "none"}, "notes_on_the_results": {"notes": ["The plasma frequency is 1.93 eV in the ab plane and 1.86 along c, with a root mean square of 1.91. On their own k-mesh, these sums have 0.36 states per eV and atom at the Fermi level.", "The resistivity times λ is 46.6 × 10⁻¹⁶ Ω m² in the ab plane and 50.4 along c, with a harmonic mean of 47.8."]}, "run_times": {"this_property": ["r²SCAN single point with band energies, 9 runs (16 atoms, 5×5×5 k-mesh): from 18 s (bands at 27 k-points) to 65 s (bands at 320 k-points) on 16 vCPUs, summing to 6.5 min.", "BoltzTraP2, band interpolation and Boltzmann transport, 5 runs (16 atoms): from 3 s (8 bands, 27 irreducible k-points) to 8 s (9 bands, 851 irreducible k-points) on 4 vCPUs (AMD EPYC), summing to 22 s.", "Together these used 1.7 vCPU-hours."]}}